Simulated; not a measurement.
{"material": "amorphous Al₅₇Ca₄₃ oxynitride with 13% N", "family": "silicate glasses and oxynitrides", "design": {"base": "Al", "second": "Ca", "second_percent": 43, "third": null, "third_percent": 0, "fourth": null, "fourth_percent": 0, "nitrogen": 13}, "nominal_atomic_percent": {"Al": 25.83, "Ca": 19.49, "N": 7.11, "O": 47.57}, "method": "One cell of this glass, which learned potentials quenched from the melt and DFT then relaxed. One cell's values scatter about the glass's. Springs kept the hot anions from pairing. So fast a quench leaves more disorder than a real glass has, and the composition may really crystallise or unmix. VASP then calculated the cells in r²SCAN+rVV10 at one k-point, without spin. A cell counts as relaxed if no force is over 0.15 eV/Å. A learned potential proposes how the ions follow a strain or a field, and directions in which it slides are pinned. That can leave one cell's modulus a fifth too high. The moduli are Voigt's averages, an upper bound. Neighbours are counted within 1.32 times the cation's usual distance to its three nearest anions, and their means are over the cations. The mean bond length averages each kind of bond's median. The formation energy is from the elements' crystals and molecules, whose runs had their own cutoff and k-meshes, with no correction. The electrons' responses are plain r²SCAN's. The spectrum is of independent electrons on a finer mesh, with the empty bands raised by HSE06's shift. Tauc's line is fitted where α is 30,000 to 200,000 per cm, and no gap is given where it ends well below the cells' lowest transitions. The index is at 633 nm, from ε∞ in a finite field, with that spectrum's dispersion.", "check_against_measurements": {"summary": "Against measurements on dense films and bulk glasses of oxides and oxynitrides, this method's mean error, and its root-mean-square error in a change, were: density 1% low and 5% (45 cases); Young's modulus 18% low and 21% (29 cases); index 1% high and 3% (34 cases); dielectric constant κ 3% low and 37% (76 cases); Tauc gap 13% low and 23% (31 cases, and 1 with no value). Over amorphous materials of all sorts, they were 1% high and 2% for 50 bond lengths, and 1% high and 13% for 53 coordination numbers. No formation energy or thermal conductivity was compared.", "properties": {"density": {"bar": "met", "least_change_taken_as_resolved": "12%"}, "Young's modulus": {"bar": "missed, with an error in a change of 21% (23% among films), against a bar of 11% and 64% for predicting no change", "least_change_taken_as_resolved": "26%"}, "refractive index": {"bar": "missed, with an error in a change of 4.1% among films, against a bar of 3.5% and 19% for predicting no change", "least_change_taken_as_resolved": "7%"}, "dielectric constant κ": {"bar": "missed, with an error in a change of 37% (45% among films), against a bar of 15% and 90% for predicting no change", "least_change_taken_as_resolved": "45%"}, "Tauc gap": {"bar": "missed, with an error in a change of 23%, against a bar of 9% and 39% for predicting no change", "least_change_taken_as_resolved": "26%"}, "mean bond length": {"bar": "missed, with an error in a change of 2.7% among films, against a bar of 2% and 22% for predicting no change", "least_change_taken_as_resolved": "4%"}, "mean coordination number": {"bar": "missed, with an error in a change of 13% (15% among films), against a bar of 10% and 69% for predicting no change", "least_change_taken_as_resolved": "17%"}}}, "atoms_in_the_cell": {"Al": 27, "Ca": 20, "N": 7, "O": 50}, "density_g_per_cm3": 2.911, "youngs_modulus_gpa": 93.288, "mean_coordination": 4.723, "mean_bond_length_angstrom": 2.09, "formation_energy_ev_per_atom": -2.997, "static_dielectric_constant": 10.014, "refractive_index": 1.754, "tauc_gap_ev": 4.7, "bulk_modulus_gpa": 80.05, "shear_modulus_gpa": 35.721, "electronic_dielectric_constant": 3.0, "hse06_gap_between_levels_at_gamma_ev": 3.88, "failures": [], "structure_from_the_learned_potential": {"cubic_cell_side_angstrom": 11.162, "positions_angstrom": {"Al": [[3.716, 10.591, 1.367], [4.534, 5.491, 0.646], [5.329, 9.178, 9.872], [2.219, 11.072, 3.824], [6.763, 10.244, 1.059], [6.938, 2.605, 9.556], [10.002, 10.109, 7.884], [5.271, 10.658, 7.047], [8.82, 4.777, 0.433], [1.368, 5.748, 5.577], [2.513, 9.157, 9.956], [7.593, 10.868, 9.362], [2.423, 2.656, 6.054], [0.967, 0.267, 9.627], [8.431, 9.701, 2.914], [4.801, 9.656, 4.69], [5.857, 5.047, 8.638], [0.576, 7.451, 8.262], [6.818, 6.317, 6.709], [10.972, 0.188, 1.524], [5.273, 2.685, 6.561], [6.979, 7.261, 0.577], [1.285, 3.089, 8.805], [4.946, 2.438, 1.039], [11.02, 5.019, 9.527], [7.686, 9.418, 5.779], [1.75, 7.545, 0.545]], "Ca": [[3.128, 6.206, 9.164], [6.858, 7.112, 3.547], [10.973, 5.343, 2.415], [3.317, 4.35, 3.523], [1.79, 2.555, 1.062], [0.091, 2.256, 3.822], [4.03, 1.171, 9.253], [8.265, 1.358, 6.399], [3.036, 7.953, 3.025], [5.713, 1.036, 3.924], [11.006, 8.606, 3.654], [1.837, 10.567, 6.771], [8.319, 7.397, 9.051], [10.105, 8.91, 0.181], [8.044, 1.844, 1.429], [10.152, 4.264, 6.495], [7.712, 3.813, 4.038], [9.51, 7.349, 5.985], [3.766, 7.395, 6.207], [9.935, 1.963, 10.125]], "N": [[6.266, 10.481, 5.476], [2.451, 10.665, 9.065], [1.2, 7.788, 9.963], [8.536, 8.611, 4.348], [3.925, 10.513, 3.244], [5.928, 10.451, 8.746], [10.017, 10.003, 2.186]], "O": [[8.1, 3.439, 10.63], [7.441, 8.653, 1.627], [8.448, 6.474, 0.069], [1.279, 0.579, 2.477], [1.956, 1.21, 5.089], [1.236, 3.984, 5.846], [1.601, 4.676, 9.475], [10.4, 6.266, 8.402], [5.151, 9.985, 0.421], [10.3, 1.813, 1.409], [4.997, 5.3, 10.109], [6.601, 2.504, 5.476], [3.683, 1.161, 0.948], [2.402, 2.347, 7.758], [7.522, 5.719, 5.246], [3.927, 9.656, 6.308], [7.453, 7.958, 6.889], [11.014, 8.765, 7.347], [10.972, 0.343, 8.271], [3.966, 3.332, 5.536], [5.877, 6.275, 1.512], [2.651, 6.259, 4.512], [7.482, 5.528, 8.172], [0.046, 10.852, 10.994], [5.687, 2.148, 10.65], [3.931, 8.265, 9.436], [7.728, 11.157, 11.107], [8.954, 9.651, 9.233], [5.136, 5.993, 7.295], [1.752, 6.662, 7.137], [4.658, 1.136, 7.044], [1.597, 9.581, 4.518], [3.995, 3.918, 1.261], [7.986, 1.386, 8.78], [10.533, 4.779, 0.002], [2.599, 9.259, 0.698], [8.775, 4.459, 2.151], [1.315, 3.796, 2.829], [9.467, 2.756, 5.096], [7.221, 11.018, 2.59], [1.178, 1.96, 10.134], [6.563, 8.037, 10.267], [8.91, 10.416, 6.581], [3.113, 6.506, 0.879], [4.943, 7.95, 4.309], [10.934, 6.107, 4.929], [5.89, 3.319, 8.205], [10.709, 3.498, 8.549], [0.637, 7.434, 1.865], [6.107, 2.534, 2.356]]}}, "structure_relaxed_by_dft": {"cubic_cell_side_angstrom": 11.147, "positions_angstrom": {"Al": [[3.707, 10.577, 1.366], [4.522, 5.48, 0.651], [5.315, 9.169, 9.855], [2.222, 11.049, 3.818], [6.751, 10.224, 1.057], [6.937, 2.59, 9.55], [10.001, 10.102, 7.869], [5.264, 10.637, 7.034], [8.806, 4.768, 0.441], [1.367, 5.734, 5.568], [2.508, 9.15, 9.944], [7.594, 10.846, 9.348], [2.425, 2.647, 6.039], [0.982, 0.281, 9.602], [8.41, 9.696, 2.92], [4.803, 9.635, 4.674], [5.84, 5.029, 8.629], [0.575, 7.451, 8.243], [6.798, 6.306, 6.704], [10.969, 0.197, 1.516], [5.267, 2.679, 6.555], [6.968, 7.249, 0.584], [1.29, 3.104, 8.782], [4.94, 2.436, 1.043], [10.99, 5.018, 9.508], [7.672, 9.401, 5.776], [1.74, 7.529, 0.544]], "Ca": [[3.125, 6.202, 9.14], [6.859, 7.096, 3.543], [10.954, 5.326, 2.429], [3.311, 4.344, 3.509], [1.775, 2.569, 1.055], [0.083, 2.225, 3.806], [4.034, 1.186, 9.237], [8.259, 1.358, 6.392], [3.013, 7.942, 3.031], [5.691, 1.049, 3.937], [10.979, 8.593, 3.651], [1.834, 10.539, 6.76], [8.297, 7.391, 9.043], [10.095, 8.909, 0.188], [8.04, 1.822, 1.443], [10.145, 4.247, 6.461], [7.689, 3.808, 4.029], [9.486, 7.314, 5.982], [3.751, 7.387, 6.192], [9.934, 1.968, 10.115]], "N": [[6.26, 10.468, 5.461], [2.475, 10.66, 9.049], [1.196, 7.788, 9.947], [8.527, 8.598, 4.349], [3.924, 10.494, 3.239], [5.93, 10.43, 8.724], [9.994, 10.017, 2.193]], "O": [[8.091, 3.428, 10.626], [7.425, 8.636, 1.64], [8.434, 6.461, 0.067], [1.29, 0.581, 2.47], [1.951, 1.195, 5.091], [1.235, 3.972, 5.845], [1.59, 4.692, 9.457], [10.375, 6.276, 8.39], [5.137, 9.973, 0.419], [10.299, 1.827, 1.398], [4.981, 5.286, 10.1], [6.602, 2.499, 5.478], [3.675, 1.164, 0.957], [2.431, 2.373, 7.751], [7.526, 5.714, 5.244], [3.921, 9.638, 6.292], [7.429, 7.949, 6.884], [11.021, 8.768, 7.32], [10.977, 0.35, 8.242], [3.97, 3.311, 5.501], [5.866, 6.258, 1.517], [2.645, 6.244, 4.5], [7.464, 5.518, 8.165], [0.053, 10.849, 10.968], [5.682, 2.141, 10.642], [3.921, 8.251, 9.417], [7.724, 11.135, 11.092], [8.961, 9.634, 9.221], [5.114, 5.97, 7.281], [1.745, 6.652, 7.12], [4.649, 1.128, 7.024], [1.603, 9.551, 4.504], [3.978, 3.909, 1.266], [7.988, 1.381, 8.771], [10.517, 4.759, 0.002], [2.589, 9.242, 0.701], [8.76, 4.475, 2.163], [1.31, 3.782, 2.839], [9.45, 2.745, 5.07], [7.193, 11.005, 2.59], [1.179, 1.974, 10.111], [6.555, 8.039, 10.266], [8.891, 10.403, 6.581], [3.106, 6.496, 0.891], [4.939, 7.927, 4.298], [10.916, 6.089, 4.916], [5.88, 3.3, 8.202], [10.691, 3.502, 8.526], [0.613, 7.424, 1.856], [6.102, 2.541, 2.363]]}}, "run_times": ["melt and quench on the learned potential PET-MAD-S 1.6 (with VASP's single points, to correct its pressure), 6 runs (97 to 104 atoms): 6,125 to 9,465 s each on 4 vCPUs (AMD EPYC).", "r²SCAN+rVV10 relaxation in VASP, 6 runs (97 to 104 atoms): 218 to 1,112 s each on 16 vCPUs (AMD EPYC, Intel Xeon).", "r²SCAN response to a field in VASP, 4 runs (97 to 104 atoms): 605 to 4,109 s each on 16 vCPUs (AMD EPYC, Intel Xeon).", "r²SCAN+rVV10 force constants in VASP, 4 runs (97 to 104 atoms): 380 to 732 s each on 16 vCPUs (AMD EPYC, Intel Xeon).", "r²SCAN+rVV10 elastic constants in VASP, 6 runs (97 to 104 atoms): 780 to 1,647 s each on 16 vCPUs (AMD EPYC, Intel Xeon).", "HSE06 levels in VASP, 4 runs (97 to 104 atoms): 136 to 318 s each on 16 vCPUs (AMD EPYC, Intel Xeon).", "r²SCAN optical spectrum in VASP, 4 runs (97 to 104 atoms): 473 to 1,105 s each on 16 vCPUs (AMD EPYC, Intel Xeon)."]}